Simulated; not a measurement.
{"formula": "Li4AgPu3S8", "space_group": "R-3m", "property": "band gap", "method": {"name": "HSE06, without phonons or spin–orbit coupling", "program": "The DFT code, with its own PAW data", "known_error": "We have no test on such magnets, and in our tests on four magnetic dioxides of actinides HSE06 missed the measured gap by 0.3 eV on average."}, "notes": ["HSE06 with spin–orbit coupling isn't set up here for magnets.", "Spin–orbit coupling, which is left out, splits a partly filled f shell, and may change this gap markedly.", "The remaining notes are on the crystal's structure and ground state.", "A partly filled 5f shell has several states in r²SCAN, and a calculation can end in one that is up to 0.1 eV per atom above the lowest, with another gap and another ranking of the magnetic orders.", "r²SCAN puts the filled 5f levels of plutonium too high and the empty ones too low, which can close a gap, and then makes its magnetic order unreliable.", "r²SCAN can give a metal moments that are too large, or that the real one lacks, and can choose the wrong order."], "caution": "The crystal's structure or ground state is in some doubt; see the notes after the results.", "values": {"band_gap_eV": 0.39, "gap_type": null, "least_direct_gap_eV": null, "band_gap_with_spin_orbit_eV": null}, "structure": {"cell": {"a": 7.83, "c": 18.427}, "sites": [["Li", "3a", 0, 0, 0], ["Li", "9e", 0.5, 0, 0], ["Ag", "3b", 0, 0, 0.5], ["Pu", "9d", 0.5, 0, 0.5], ["S", "6c", 0, 0, 0.253], ["S", "18h", 0.1627, 0.8373, 0.0837]], "relaxed_in": "r²SCAN", "starting_structure": "a calculated one from the Alexandria database"}, "ground_state": {"method": "r²SCAN", "program": "dft", "energy_above_hull_meV_per_atom": 26, "band_gap_eV": 0.0, "band_gap_with_spin_orbit_eV": 0.0, "magnetic_order": "ferromagnetic", "kind_of_order_is_decided_in_this_method": false}, "notes_on_the_results": {"notes": ["By itself the majority spin has a gap of 0.39 eV, and the minority spin one of 2.69.", "The band edges were sought over the whole zone, but the least direct gap wasn't.", "HSE06's state is the lowest that the DFT code found in a search among other orbitals, spin states and valences, in the ground state's cell and magnetic order.", "It lies 7.9 meV per atom below the state that HSE06 reaches without a search, which has no gap.", "Atoms of Pu whose moments are alike in size in r²SCAN, at about 4.28 μB, have from 4.32 to 4.74 μB in it.", "Its electrons have less symmetry than the structure, which wasn't relaxed in that state.", "A distortion would probably widen the gap.", "The search can miss a lower state, and doesn't try orders of the charges or orbitals that need a larger cell.", "The gap is from a k-mesh of 64 points, and changes by under 1% on one of 216.", "The remaining notes are on the crystal's structure and ground state.", "The ground state's moments on plutonium are the spins alone, without the orbital moments that spin–orbit coupling brings. The real moments on plutonium, and their order, may be quite different, or they may vanish.", "The magnetic order is undecided, since the lowest states are too close to rank with confidence."]}, "run_times": {"this_property": ["HSE06 single point (16 atoms, 4×4×4 k-mesh, spin-polarised): 2.2 min on 16 vCPUs (Intel Xeon).", "HSE06 search for a lower state of the electrons (16 atoms, 4×4×4 k-mesh, spin-polarised): 32 min on 16 vCPUs (Intel Xeon).", "HSE06 single point with a search for the band edges (16 atoms, 4×4×4 k-mesh, spin-polarised): 89 s on 16 vCPUs (Intel Xeon).", "HSE06 single point with a search for the band edges, on a denser k-mesh (16 atoms, 6×6×6 k-mesh, spin-polarised): 4.6 min on 16 vCPUs (Intel Xeon).", "Together these used 11 vCPU-hours."]}}